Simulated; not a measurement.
{"material": "amorphous Ca₀.₇Si₀.₃O₁.₃ on InP", "family": "amorphous insulators on silicon, germanium and other cubic channels", "design": {"channel": "InP", "host": "Ca", "guest": "Si", "share": 0.3, "nitrogen": 0}, "what": "one periodic stack of amorphous Ca₀.₇Si₀.₃O₁.₃ and InP(001), with two interfaces", "formula": "Ca47In48O99P40Si20", "method": "A stack is periodic, with two abrupt interfaces on InP(001), and has no native oxide, interlayer, hydrogen or fixed charge. Both of the channel's faces end in In. The insulator has just enough extra anions to take the electrons of the faces' cut bonds. The insulator was melted and quenched between the faces by the learned potential PET-MAD, with every mass set to 25 u, under restraints that keep the channel whole, its back bonds free of anions, the anions apart and the film unpolarised. Then r²SCAN relaxed it for up to about eight steps at one k-point, with the channel's inner planes held, and lined up the two sides by the potentials at their atoms. The insulator's edges are medians over 6 cells of the glass alone, which PET-MAD quenched and r²SCAN relaxed. They are from PBE0 with 1/ε∞ of exact exchange, in one snapshot of PET-MAD's zero-point and 300 K vibrations. The channel's edges are HSE06's at r²SCAN's lattice, with the valence edge raised as spin–orbit coupling raises r²SCAN's. The code is our DFT code, but for the channel's lattice and spin–orbit shift and the glass's ε∞, which are VASP's.", "check_against_measurements": {"summary": "This method failed its check, against internal photoemission from one group on 12 channels and photoemission from seven groups on silicon. Between channels, a change in the insulator's conduction edge over the channel's valence edge was 0.68 eV off (root mean square), where 0.5 was allowed and predicting no change gives 0.70. A change of insulator was 0.69 eV off for electrons, against 0.64, and 0.87 for holes, against 0.92. Without silica, both were about twice as far off as predicting no change. Against internal photoemission, the conduction edges of insulators other than silica lay 0.5 eV too low on silicon, on average, and 0.5 eV too high on germanium. Barriers for holes were 0.7 eV too high on average, and Al₂O₃'s and HfO₂'s on silicon 0.9 to 2.3 eV too high. Nine of the alloy channels weren't compared, SiGe among them. The channel's gap, which the barrier for electrons subtracts, is unchecked, as are the density, the permittivity and the bonds.", "properties": {}}, "caveats": ["The potential feels no long-range field, and it sets where the ions near the interface end up, and so the interface's dipole. Melting eight pairs again in r²SCAN moved their mean barriers by up to 0.7 eV, and the standard errors leave that out.", "A stack has a gap if r²SCAN gives it over 0.3 eV at its one k-point. The others are averaged in, and the mean is unsound if they are the majority.", "By our own rule, a cell is partly crystallised if its cations' strongest Bragg peak is over half a perfect crystal's. Glassy ones have 0.15 to 0.4 of it, and some lie between.", "The hybrid's gaps of these glasses can miss those of real films by about 2 eV either way. Silica's is 9.9 eV against a measured 8.9 (Afanas'ev and Stesmans, 2000)."], "this_stack": {"electron_barrier_ev": 3.037, "hole_barrier_ev": 1.969, "r2scan_gap_at_one_k_point_ev": 0.131}, "mean_of_all_stacks": {"electron_barrier_ev": 2.895, "hole_barrier_ev": 2.113, "percent_with_a_gap": 90.0}, "partly_crystallised": false, "strongest_bragg_peak_of_the_cations": 0.176, "mean_atom_of_the_channel_faces": {"bonds_to_insulator_anions": 2.312, "bonds_to_insulator_cations": 0.375, "bonds_along_the_face": 0.125, "share_with_under_four_bonds": 0.0}, "largest_force_left_ev_angstrom": 0.188, "quench_ps": 13.8, "structure_from_learned_potential": {"lattice_angstrom": [[11.81, 0.0, 0.0], [0.0, 11.81, 0.0], [0.0, 0.0, 36.212]], "sites_fractional": [["In", 0.0475, 0.0209, 0.4145], ["In", 0.2489, 0.2581, 0.4098], ["In", 0.0002, 0.5153, 0.4022], ["In", 0.2472, 0.7308, 0.4055], ["In", 0.5136, 0.0374, 0.4104], ["In", 0.7821, 0.2704, 0.4034], ["In", 0.5495, 0.5336, 0.4054], ["In", 0.7146, 0.7108, 0.4054], ["P", 0.1313, 0.3793, 0.3651], ["P", 0.3743, 0.1299, 0.3665], ["P", 0.1351, 0.8783, 0.3686], ["P", 0.3887, 0.6232, 0.3666], ["P", 0.6324, 0.3742, 0.3658], ["P", 0.893, 0.1154, 0.3701], ["P", 0.6225, 0.881, 0.3711], ["P", 0.8706, 0.6334, 0.3628], ["In", 0.004, 0.251, 0.3278], ["In", 0.2546, 0.0022, 0.3262], ["In", 0.0042, 0.7576, 0.3268], ["In", 0.2557, 0.5026, 0.3266], ["In", 0.5014, 0.2522, 0.3265], ["In", 0.7546, 0.9995, 0.3296], ["In", 0.5045, 0.7583, 0.3271], ["In", 0.7525, 0.5004, 0.3247], ["P", 0.125, 0.125, 0.2854], ["P", 0.375, 0.375, 0.2854], ["P", 0.125, 0.625, 0.2854], ["P", 0.375, 0.875, 0.2854], ["P", 0.625, 0.125, 0.2854], ["P", 0.875, 0.375, 0.2854], ["P", 0.625, 0.625, 0.2854], ["P", 0.875, 0.875, 0.2854], ["In", 0.0, 0.0, 0.2446], ["In", 0.25, 0.25, 0.2446], ["In", 0.0, 0.5, 0.2446], ["In", 0.25, 0.75, 0.2446], ["In", 0.5, 0.0, 0.2446], ["In", 0.75, 0.25, 0.2446], ["In", 0.5, 0.5, 0.2446], ["In", 0.75, 0.75, 0.2446], ["P", 0.125, 0.375, 0.2038], ["P", 0.375, 0.125, 0.2038], ["P", 0.125, 0.875, 0.2038], ["P", 0.375, 0.625, 0.2038], ["P", 0.625, 0.375, 0.2038], ["P", 0.875, 0.125, 0.2038], ["P", 0.625, 0.875, 0.2038], ["P", 0.875, 0.625, 0.2038], ["In", 0.0, 0.25, 0.1631], ["In", 0.25, 0.0, 0.1631], ["In", 0.0, 0.75, 0.1631], ["In", 0.25, 0.5, 0.1631], ["In", 0.5, 0.25, 0.1631], ["In", 0.75, 0.0, 0.1631], ["In", 0.5, 0.75, 0.1631], ["In", 0.75, 0.5, 0.1631], ["P", 0.125, 0.125, 0.1223], ["P", 0.375, 0.375, 0.1223], ["P", 0.125, 0.625, 0.1223], ["P", 0.375, 0.875, 0.1223], ["P", 0.625, 0.125, 0.1223], ["P", 0.875, 0.375, 0.1223], ["P", 0.625, 0.625, 0.1223], ["P", 0.875, 0.875, 0.1223], ["In", 0.998, 0.0039, 0.0798], ["In", 0.2545, 0.246, 0.0811], ["In", 0.0002, 0.5005, 0.0811], ["In", 0.2535, 0.7438, 0.0816], ["In", 0.501, 0.004, 0.082], ["In", 0.7512, 0.2503, 0.0781], ["In", 0.5069, 0.4967, 0.0803], ["In", 0.7509, 0.7467, 0.0824], ["P", 0.1281, 0.3737, 0.0411], ["P", 0.3937, 0.1357, 0.0376], ["P", 0.1307, 0.8746, 0.0413], ["P", 0.3817, 0.6243, 0.0402], ["P", 0.635, 0.3836, 0.0358], ["P", 0.8721, 0.1195, 0.0337], ["P", 0.6327, 0.8806, 0.0447], ["P", 0.8695, 0.6223, 0.0387], ["In", 0.9849, 0.2701, 0.9984], ["In", 0.2774, 0.9884, 0.0054], ["In", 0.9878, 0.7614, 0.0037], ["In", 0.2933, 0.4596, 0.0042], ["In", 0.5282, 0.2518, 0.9904], ["In", 0.7613, 0.9631, 0.9942], ["In", 0.5032, 0.7716, 0.0028], ["In", 0.7393, 0.5255, 0.989], ["O", 0.2129, 0.0242, 0.6044], ["O", 0.3205, 0.6943, 0.853], ["O", 0.206, 0.8614, 0.9104], ["O", 0.0951, 0.0077, 0.7648], ["O", 0.5891, 0.1647, 0.5005], ["O", 0.1163, 0.2783, 0.9562], ["O", 0.4178, 0.3978, 0.5886], ["O", 0.6345, 0.385, 0.5844], ["O", 0.7648, 0.8029, 0.8863], ["O", 0.7901, 0.0833, 0.4908], ["O", 0.8428, 0.4939, 0.5795], ["Ca", 0.5049, 0.5215, 0.9428], ["Ca", 0.1976, 0.8336, 0.7563], ["O", 0.6663, 0.5232, 0.8059], ["O", 0.461, 0.9741, 0.4612], ["Ca", 0.5118, 0.4289, 0.7855], ["Ca", 0.759, 0.3305, 0.9232], ["Ca", 0.0498, 0.9238, 0.5898], ["Ca", 0.4312, 0.0088, 0.7563], ["Ca", 0.1974, 0.6385, 0.5764], ["Si", 0.1903, 0.153, 0.5876], ["O", 0.1668, 0.8186, 0.5594], ["Ca", 0.1375, 0.5081, 0.4781], ["O", 0.5444, 0.9453, 0.81], ["O", 0.2678, 0.399, 0.4493], ["Si", 0.8143, 0.9101, 0.5664], ["O", 0.4841, 0.7987, 0.6081], ["Ca", 0.0439, 0.9346, 0.9311], ["O", 0.9235, 0.9725, 0.5455], ["Ca", 0.05, 0.4909, 0.9547], ["Ca", 0.6122, 0.3869, 0.5048], ["O", 0.5685, 0.1265, 0.8539], ["O", 0.6337, 0.337, 0.8733], ["Ca", 0.682, 0.531, 0.8673], ["Si", 0.0727, 0.3394, 0.8024], ["O", 0.3106, 0.7898, 0.4576], ["Ca", 0.6673, 0.0576, 0.9085], ["O", 0.4, 0.1917, 0.7047], ["Ca", 0.2614, 0.387, 0.5447], ["O", 0.8549, 0.841, 0.8198], ["O", 0.5921, 0.0915, 0.7153], ["Ca", 0.8076, 0.385, 0.795], ["O", 0.4496, 0.2984, 0.828], ["O", 0.054, 0.1655, 0.5798], ["O", 0.5405, 0.6616, 0.8659], ["O", 0.1374, 0.6147, 0.424], ["O", 0.2533, 0.5823, 0.5196], ["O", 0.382, 0.8242, 0.761], ["O", 0.7304, 0.2879, 0.4601], ["O", 0.4118, 0.243, 0.4405], ["Si", 0.5141, 0.1606, 0.6834], ["O", 0.8141, 0.7445, 0.451], ["O", 0.059, 0.3636, 0.5139], ["Si", 0.9678, 0.4566, 0.8663], ["O", 0.5253, 0.9395, 0.8862], ["Si", 0.6901, 0.5946, 0.7671], ["O", 0.8875, 0.5707, 0.8661], ["Ca", 0.5969, 0.9735, 0.5275], ["Si", 0.8552, 0.8803, 0.8629], ["O", 0.8076, 0.1809, 0.7056], ["O", 0.0742, 0.4662, 0.8937], ["O", 0.1791, 0.3904, 0.78], ["O", 0.7871, 0.9921, 0.7405], ["O", 0.5458, 0.5697, 0.6144], ["Ca", 0.9531, 0.1283, 0.7432], ["O", 0.2338, 0.5273, 0.9562], ["O", 0.6163, 0.5232, 0.7357], ["O", 0.0127, 0.4572, 0.8219], ["Si", 0.4114, 0.6371, 0.8813], ["O", 0.9813, 0.84, 0.879], ["O", 0.8328, 0.0158, 0.8694], ["Ca", 0.4606, 0.6716, 0.7323], ["O", 0.1109, 0.2545, 0.8351], ["Ca", 0.8499, 0.1496, 0.5508], ["Ca", 0.2466, 0.7218, 0.9498], ["O", 0.731, 0.0131, 0.5805], ["Si", 0.7712, 0.3802, 0.5748], ["Ca", 0.5423, 0.4687, 0.6798], ["O", 0.6058, 0.6579, 0.9748], ["O", 0.4095, 0.3378, 0.5062], ["O", 0.8855, 0.3925, 0.9718], ["O", 0.468, 0.0531, 0.5626], ["O", 0.4908, 0.6759, 0.6722], ["O", 0.8864, 0.3453, 0.8703], ["Ca", 0.7137, 0.8873, 0.7845], ["Si", 0.3941, 0.3627, 0.4625], ["O", 0.9659, 0.2798, 0.7811], ["O", 0.7057, 0.5088, 0.9318], ["O", 0.3329, 0.633, 0.6184], ["Si", 0.7319, 0.0646, 0.708], ["Ca", 0.2788, 0.3179, 0.7312], ["O", 0.2574, 0.1939, 0.9044], ["O", 0.2864, 0.1374, 0.7721], ["Si", 0.5785, 0.2625, 0.84], ["Ca", 0.1293, 0.8051, 0.4997], ["O", 0.3656, 0.4379, 0.6919], ["Si", 0.5271, 0.4776, 0.5814], ["Ca", 0.864, 0.9031, 0.4867], ["Ca", 0.3442, 0.9805, 0.9146], ["O", 0.916, 0.3681, 0.4193], ["O", 0.2495, 0.1799, 0.547], ["O", 0.7403, 0.8435, 0.5348], ["Ca", 0.0109, 0.3688, 0.5752], ["O", 0.656, 0.277, 0.8031], ["Ca", 0.8894, 0.3893, 0.4832], ["Ca", 0.2652, 0.3904, 0.9133], ["Si", 0.3707, 0.8912, 0.4821], ["O", 0.7798, 0.329, 0.533], ["O", 0.6513, 0.934, 0.9532], ["O", 0.5819, 0.263, 0.6624], ["O", 0.6387, 0.2037, 0.9502], ["Ca", 0.2917, 0.1913, 0.8347], ["O", 0.946, 0.7223, 0.5078], ["O", 0.3616, 0.018, 0.8473], ["O", 0.411, 0.3723, 0.9704], ["Ca", 0.2727, 0.0951, 0.6666], ["Si", 0.4581, 0.6788, 0.6292], ["Ca", 0.896, 0.6988, 0.9141], ["Ca", 0.8072, 0.6643, 0.556], ["O", 0.4171, 0.6918, 0.9228], ["Ca", 0.9405, 0.668, 0.8081], ["Ca", 0.4536, 0.2043, 0.6002], ["O", 0.9009, 0.8783, 0.9716], ["Ca", 0.3436, 0.9059, 0.5707], ["O", 0.2561, 0.2331, 0.6181], ["O", 0.0412, 0.6843, 0.9554], ["O", 0.196, 0.058, 0.9587], ["O", 0.372, 0.8673, 0.9767], ["O", 0.1466, 0.1468, 0.4377], ["O", 0.5361, 0.5329, 0.541], ["O", 0.392, 0.5023, 0.8868], ["O", 0.6622, 0.1072, 0.4297], ["Ca", 0.1256, 0.1055, 0.4986], ["Si", 0.195, 0.0784, 0.7443], ["O", 0.2635, 0.9854, 0.7186], ["Ca", 0.4228, 0.6347, 0.504], ["O", 0.1236, 0.7178, 0.8002], ["Si", 0.8702, 0.6473, 0.4786], ["Si", 0.6915, 0.1579, 0.4713], ["Si", 0.4985, 0.0044, 0.8476], ["O", 0.2734, 0.9724, 0.5002], ["Ca", 0.7606, 0.2019, 0.6475], ["Ca", 0.9588, 0.1663, 0.8602], ["O", 0.9537, 0.5576, 0.4583], ["Ca", 0.599, 0.7866, 0.9171], ["O", 0.7279, 0.0186, 0.6655], ["O", 0.7773, 0.5695, 0.4995], ["O", 0.0359, 0.9516, 0.4666], ["O", 0.8265, 0.5879, 0.7644], ["Si", 0.1536, 0.1652, 0.9325], ["Ca", 0.4023, 0.1401, 0.5075], ["Ca", 0.2374, 0.5634, 0.8103], ["O", 0.8685, 0.8218, 0.595], ["O", 0.3996, 0.5764, 0.7823], ["O", 0.8329, 0.2811, 0.5988], ["O", 0.4871, 0.4663, 0.4553], ["Ca", 0.1691, 0.819, 0.8532], ["O", 0.1427, 0.1726, 0.7154], ["O", 0.6314, 0.7203, 0.769], ["Ca", 0.5993, 0.9434, 0.6268], ["O", 0.474, 0.0757, 0.6493], ["Ca", 0.4715, 0.7439, 0.8105], ["Ca", 0.2868, 0.4405, 0.6355], ["O", 0.1559, 0.463, 0.5917], ["O", 0.042, 0.1157, 0.9117], ["O", 0.4409, 0.8291, 0.5153]]}, "structure_after_r2scan": {"lattice_angstrom": [[11.81, 0.0, 0.0], [0.0, 11.81, 0.0], [0.0, 0.0, 36.212]], "sites_fractional": [["In", 0.038, 0.0229, 0.417], ["In", 0.2473, 0.253, 0.4121], ["In", 0.984, 0.5132, 0.4059], ["In", 0.2327, 0.7286, 0.408], ["In", 0.5001, 0.0645, 0.4183], ["In", 0.7626, 0.2641, 0.4039], ["In", 0.5452, 0.5372, 0.4064], ["In", 0.7088, 0.7106, 0.408], ["P", 0.1279, 0.3783, 0.3677], ["P", 0.3694, 0.127, 0.3663], ["P", 0.1264, 0.8782, 0.3704], ["P", 0.3796, 0.6254, 0.3686], ["P", 0.6214, 0.3752, 0.3659], ["P", 0.8859, 0.1143, 0.371], ["P", 0.6163, 0.8843, 0.3732], ["P", 0.8655, 0.6347, 0.3636], ["In", 0.0008, 0.2487, 0.3294], ["In", 0.2485, 0.996, 0.3268], ["In", 0.0024, 0.7555, 0.3272], ["In", 0.2526, 0.5006, 0.3278], ["In", 0.4977, 0.2488, 0.3262], ["In", 0.7503, 0.9954, 0.3305], ["In", 0.5028, 0.7582, 0.3289], ["In", 0.7496, 0.4978, 0.3255], ["P", 0.125, 0.125, 0.2854], ["P", 0.375, 0.375, 0.2854], ["P", 0.125, 0.625, 0.2854], ["P", 0.375, 0.875, 0.2854], ["P", 0.625, 0.125, 0.2854], ["P", 0.875, 0.375, 0.2854], ["P", 0.625, 0.625, 0.2854], ["P", 0.875, 0.875, 0.2854], ["In", 0.0, 0.0, 0.2446], ["In", 0.25, 0.25, 0.2446], ["In", 0.0, 0.5, 0.2446], ["In", 0.25, 0.75, 0.2446], ["In", 0.5, 0.0, 0.2446], ["In", 0.75, 0.25, 0.2446], ["In", 0.5, 0.5, 0.2446], ["In", 0.75, 0.75, 0.2446], ["P", 0.125, 0.375, 0.2038], ["P", 0.375, 0.125, 0.2038], ["P", 0.125, 0.875, 0.2038], ["P", 0.375, 0.625, 0.2038], ["P", 0.625, 0.375, 0.2038], ["P", 0.875, 0.125, 0.2038], ["P", 0.625, 0.875, 0.2038], ["P", 0.875, 0.625, 0.2038], ["In", 0.0, 0.25, 0.1631], ["In", 0.25, 0.0, 0.1631], ["In", 0.0, 0.75, 0.1631], ["In", 0.25, 0.5, 0.1631], ["In", 0.5, 0.25, 0.1631], ["In", 0.75, 0.0, 0.1631], ["In", 0.5, 0.75, 0.1631], ["In", 0.75, 0.5, 0.1631], ["P", 0.125, 0.125, 0.1223], ["P", 0.375, 0.375, 0.1223], ["P", 0.125, 0.625, 0.1223], ["P", 0.375, 0.875, 0.1223], ["P", 0.625, 0.125, 0.1223], ["P", 0.875, 0.375, 0.1223], ["P", 0.625, 0.625, 0.1223], ["P", 0.875, 0.875, 0.1223], ["In", 0.996, 0.0044, 0.0797], ["In", 0.2521, 0.247, 0.0815], ["In", 0.9954, 0.5062, 0.0806], ["In", 0.2541, 0.7417, 0.0797], ["In", 0.497, 0.0043, 0.0825], ["In", 0.7521, 0.2505, 0.0791], ["In", 0.5012, 0.5017, 0.0797], ["In", 0.7453, 0.7521, 0.0814], ["P", 0.1225, 0.3734, 0.0425], ["P", 0.382, 0.1283, 0.0383], ["P", 0.1185, 0.8678, 0.0415], ["P", 0.3863, 0.6293, 0.0363], ["P", 0.6332, 0.3833, 0.0384], ["P", 0.8679, 0.1213, 0.0355], ["P", 0.6309, 0.8912, 0.0443], ["P", 0.86, 0.6239, 0.0387], ["In", 0.9802, 0.2696, 0.0004], ["In", 0.2592, 0.9838, 0.0053], ["In", 0.9605, 0.7741, 0.0016], ["In", 0.2849, 0.4586, 0.006], ["In", 0.5288, 0.241, 0.9975], ["In", 0.7326, 0.9951, 0.9894], ["In", 0.518, 0.8047, 0.9924], ["In", 0.7354, 0.5189, 0.9892], ["O", 0.2071, 0.0283, 0.6075], ["O", 0.296, 0.6482, 0.8577], ["O", 0.1838, 0.8453, 0.9108], ["O", 0.0578, 0.9945, 0.7678], ["O", 0.6221, 0.1156, 0.5086], ["O", 0.1039, 0.2705, 0.9559], ["O", 0.4181, 0.3986, 0.5963], ["O", 0.6353, 0.4199, 0.5809], ["O", 0.7602, 0.7996, 0.8905], ["O", 0.83, 0.1263, 0.485], ["O", 0.8575, 0.4836, 0.5836], ["Ca", 0.492, 0.5278, 0.9538], ["Ca", 0.1391, 0.8159, 0.7577], ["O", 0.6041, 0.5073, 0.806], ["O", 0.4504, 0.9774, 0.4653], ["Ca", 0.4685, 0.389, 0.7867], ["Ca", 0.748, 0.305, 0.9297], ["Ca", 0.0404, 0.9386, 0.5866], ["Ca", 0.3832, 0.9625, 0.7594], ["Ca", 0.1782, 0.6379, 0.5727], ["Si", 0.1875, 0.1579, 0.591], ["O", 0.1527, 0.821, 0.5588], ["Ca", 0.1303, 0.488, 0.4778], ["O", 0.5015, 0.8969, 0.809], ["O", 0.2778, 0.3772, 0.4554], ["Si", 0.8041, 0.9007, 0.5685], ["O", 0.4614, 0.809, 0.613], ["Ca", 0.0203, 0.9271, 0.9279], ["O", 0.8966, 0.9815, 0.5467], ["Ca", 0.0438, 0.4846, 0.9533], ["Ca", 0.6257, 0.43, 0.5057], ["O", 0.535, 0.0859, 0.8457], ["O", 0.6153, 0.2564, 0.8825], ["Ca", 0.6286, 0.485, 0.867], ["Si", 0.0315, 0.3288, 0.8046], ["O", 0.291, 0.7997, 0.4603], ["Ca", 0.6408, 0.0431, 0.9028], ["O", 0.3576, 0.2107, 0.7079], ["Ca", 0.2889, 0.3971, 0.5441], ["O", 0.8148, 0.8225, 0.8191], ["O", 0.5477, 0.1052, 0.7228], ["Ca", 0.7504, 0.3473, 0.7728], ["O", 0.4212, 0.2771, 0.839], ["O", 0.0592, 0.1594, 0.5748], ["O", 0.5223, 0.6528, 0.8647], ["O", 0.1235, 0.6116, 0.4284], ["O", 0.2393, 0.5789, 0.5169], ["O", 0.3205, 0.7835, 0.7636], ["O", 0.698, 0.2925, 0.4623], ["O", 0.4302, 0.2332, 0.44], ["Si", 0.4741, 0.1716, 0.6895], ["O", 0.8142, 0.7381, 0.4534], ["O", 0.0598, 0.3272, 0.5082], ["Si", 0.917, 0.4542, 0.8674], ["O", 0.5006, 0.9172, 0.8859], ["Si", 0.6411, 0.5661, 0.7665], ["O", 0.8195, 0.5508, 0.8609], ["Ca", 0.5774, 0.935, 0.5357], ["Si", 0.8362, 0.8707, 0.8608], ["O", 0.7579, 0.2064, 0.7214], ["O", 0.0056, 0.513, 0.8955], ["O", 0.1227, 0.3839, 0.777], ["O", 0.7429, 0.9968, 0.7441], ["O", 0.5316, 0.586, 0.6142], ["Ca", 0.9177, 0.1115, 0.7493], ["O", 0.2317, 0.5112, 0.9548], ["O", 0.579, 0.481, 0.736], ["O", 0.9813, 0.4457, 0.8263], ["Si", 0.4029, 0.6164, 0.8846], ["O", 0.9673, 0.8345, 0.8732], ["O", 0.8109, 0.0063, 0.8672], ["Ca", 0.3816, 0.6309, 0.7293], ["O", 0.0873, 0.2465, 0.8353], ["Ca", 0.7867, 0.1422, 0.5513], ["Ca", 0.2317, 0.713, 0.9505], ["O", 0.7089, 0.9867, 0.585], ["Si", 0.769, 0.383, 0.5767], ["Ca", 0.5024, 0.4679, 0.6792], ["O", 0.6126, 0.6639, 0.9741], ["O", 0.4357, 0.321, 0.5073], ["O", 0.8786, 0.3921, 0.9748], ["O", 0.4679, 0.0439, 0.5721], ["O", 0.4566, 0.6687, 0.6737], ["O", 0.8665, 0.3332, 0.8799], ["Ca", 0.6744, 0.8604, 0.7817], ["Si", 0.4109, 0.349, 0.4642], ["O", 0.9203, 0.2627, 0.7881], ["O", 0.6698, 0.4713, 0.9372], ["O", 0.3135, 0.6356, 0.6159], ["Si", 0.6868, 0.0852, 0.7159], ["Ca", 0.2278, 0.3317, 0.7288], ["O", 0.247, 0.1764, 0.9064], ["O", 0.2568, 0.1077, 0.7771], ["Si", 0.5493, 0.2261, 0.8439], ["Ca", 0.1154, 0.8028, 0.4986], ["O", 0.3179, 0.4628, 0.6936], ["Si", 0.5137, 0.4893, 0.5828], ["Ca", 0.8533, 0.9108, 0.4872], ["Ca", 0.3227, 0.9618, 0.9157], ["O", 0.902, 0.3587, 0.4175], ["O", 0.274, 0.1956, 0.5572], ["O", 0.7376, 0.8293, 0.5361], ["Ca", 0.0114, 0.3523, 0.5682], ["O", 0.6205, 0.2664, 0.808], ["Ca", 0.8894, 0.3423, 0.4801], ["Ca", 0.3045, 0.3571, 0.9205], ["Si", 0.353, 0.9001, 0.4851], ["O", 0.7825, 0.3339, 0.5347], ["O", 0.6122, 0.9184, 0.9544], ["O", 0.5451, 0.2728, 0.6683], ["O", 0.6562, 0.158, 0.9656], ["Ca", 0.2611, 0.1645, 0.8378], ["O", 0.9435, 0.7077, 0.5105], ["O", 0.3263, 0.9817, 0.8482], ["O", 0.4084, 0.3579, 0.9757], ["Ca", 0.2411, 0.0915, 0.671], ["Si", 0.4356, 0.6839, 0.6301], ["Ca", 0.8983, 0.6769, 0.9065], ["Ca", 0.8213, 0.6586, 0.56], ["O", 0.4051, 0.6827, 0.9245], ["Ca", 0.8938, 0.6429, 0.8069], ["Ca", 0.4242, 0.202, 0.6059], ["O", 0.8824, 0.906, 0.9738], ["Ca", 0.3249, 0.9033, 0.5743], ["O", 0.2268, 0.2376, 0.6262], ["O", 0.022, 0.6851, 0.9566], ["O", 0.1701, 0.0473, 0.9596], ["O", 0.3559, 0.868, 0.9757], ["O", 0.1416, 0.146, 0.4395], ["O", 0.4903, 0.5355, 0.5418], ["O", 0.4213, 0.4826, 0.8949], ["O", 0.6652, 0.0972, 0.434], ["Ca", 0.1076, 0.1316, 0.502], ["Si", 0.1608, 0.0653, 0.7481], ["O", 0.2249, 0.9724, 0.7209], ["Ca", 0.4016, 0.6419, 0.4998], ["O", 0.0809, 0.6981, 0.8021], ["Si", 0.8605, 0.638, 0.4819], ["Si", 0.6997, 0.1567, 0.4738], ["Si", 0.4629, 0.9656, 0.8457], ["O", 0.2657, 0.9871, 0.5051], ["Ca", 0.7322, 0.2377, 0.6587], ["Ca", 0.9292, 0.162, 0.8595], ["O", 0.934, 0.5353, 0.4631], ["Ca", 0.5919, 0.7678, 0.9123], ["O", 0.6937, 0.0575, 0.6718], ["O", 0.7573, 0.5776, 0.5044], ["O", 0.0251, 0.9492, 0.4683], ["O", 0.7785, 0.5527, 0.7648], ["Si", 0.1355, 0.155, 0.9324], ["Ca", 0.4161, 0.1311, 0.516], ["Ca", 0.1896, 0.5429, 0.8107], ["O", 0.875, 0.8183, 0.5951], ["O", 0.3512, 0.5322, 0.7816], ["O", 0.7947, 0.2727, 0.6023], ["O", 0.4865, 0.4656, 0.4567], ["Ca", 0.156, 0.7977, 0.8532], ["O", 0.1063, 0.1638, 0.7214], ["O", 0.5892, 0.6939, 0.7641], ["Ca", 0.5691, 0.9636, 0.6291], ["O", 0.4382, 0.082, 0.6567], ["Ca", 0.4393, 0.6947, 0.8078], ["Ca", 0.2599, 0.4436, 0.6344], ["O", 0.1527, 0.455, 0.5844], ["O", 0.0265, 0.1098, 0.9096], ["O", 0.4195, 0.8292, 0.5179]]}, "definitions": "The barrier for holes is the channel's valence edge less the insulator's, and that for electrons is the insulator's conduction edge less the channel's. By our own rule, the glass's valence edge passes over one filled level for every 20 anions, which in oxides usually puts it 0.2 to 0.7 eV under the highest, and with nitrogen can put it further. Its conduction edge passes over up to as many empty levels that are spread over fewer than ten atoms.", "run_times": ["r²SCAN and HSE06 on the channel's crystal in our DFT code (8 atoms): 28 s on 16 vCPUs (AMD EPYC).", "melt, quench and vibrations of the glass with PET-MAD, 6 runs (115 atoms): 1,193 to 2,113 s each on 4 vCPUs (Intel Xeon).", "r²SCAN relaxation of the glass in our DFT code, 6 runs (115 atoms): 186 to 749 s each on 16 vCPUs (AMD EPYC).", "levels of the glass in our DFT code, once with HSE06 and twice with dielectric-dependent PBE0, 6 runs (115 atoms): 310 to 515 s each on 16 vCPUs (AMD EPYC).", "melt and quench of the insulator on the channel with PET-MAD, 10 runs (254 atoms): 796 to 2,909 s each on 16 vCPUs (AMD EPYC, Intel Xeon).", "r²SCAN relaxation of the stack in our DFT code, 10 runs (254 atoms): 269 to 542 s each on 16 vCPUs (AMD EPYC, Intel Xeon)."]}